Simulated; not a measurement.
{"formula": "TiPtSn", "space_group": "F-43m", "property": "a structure, formation energy and energy above competing phases from up to four learned potentials", "method": {"name": "a look by learned potentials, starting from the crystal as relaxed in r²SCAN", "program": "UPET 0.3.1; MACE 0.3.16; ASE 3.30", "run_in": "the learned potential PET-MAD", "as_run": ["Learned potentials relaxed the crystal again, with its symmetry kept, so the structure and all values here come from their relaxations and not from DFT's. They give no moments and no gap. This is PET-MAD's structure."], "in_general": "Up to four learned potentials, and not DFT, relax the crystal, its elements and its likeliest competing phases: PET-MAD 1.6 and PET-OMATPES, which learned r²SCAN, and PET-OMat and MACE-MPA-0, which learned PBE. The first that suits it gives the values. None has dispersion or tells magnetic orders apart. For nine in ten dense, nonmagnetic crystals, volume was within 1% of r²SCAN's, and energy above competing phases within 25 meV per atom. ASE relaxes each structure, and our own scripts compare their energies. A gas is taken as a solid, with a fixed correction to r²SCAN's gas in the potentials that learned that functional."}, "notes": ["potential | learned from | space group | volume (Å³ per atom) | formation energy (eV per atom) | height above the lowest mixture (meV per atom)", "Fixed settings of the potentials' relaxations of a crystal and its competing phases, unless a run says otherwise: BFGS moves the atoms and the cell together, in steps of up to 0.15 Å, until the forces are under 0.003 eV/Å or ten energies in a row lie within 0.04 meV per atom. It stops after 300 steps, or fewer in a cell of over 20 atoms, and has then settled only if its energy moved by under 2 meV per atom in the last fifth of those steps."], "structure": {"cell": {"a": 6.188}, "sites": [["Ti", "4a", 0, 0, 0], ["Pt", "4c", 0.25, 0.25, 0.25], ["Sn", "4b", 0.5, 0.5, 0.5]], "relaxed_in": "r²SCAN", "starting_structure": "a measured one from the Crystallography Open Database"}, "values": {"volume_in_a_learned_potential_at_its_own_relaxed_structure_in_Å³_per_atom": 19.76, "formation_energy_in_a_learned_potential_at_its_own_relaxed_structures_in_eV_per_atom": -0.93, "energy_above_competing_phases_in_a_learned_potential_at_its_own_relaxed_structures_in_meV_per_atom": -241}, "notes_on_the_results": {"notes": ["Learned potentials relaxed the crystal again, with its symmetry kept, so the structure and all values here come from their relaxations and not from DFT's. They give no moments and no gap. This is PET-MAD's structure.", "Relaxed TiPtSn: space group F-43m, 3 atoms in the primitive cell, 19.76 Å³ per atom, 10.13 g/cm³", "{\"group\": \"F-43m\", \"cell\": {\"a\": 6.19}, \"sites\": [[\"Ti\", \"4a\", 0, 0, 0], [\"Pt\", \"4c\", 0.25, 0.25, 0.25], [\"Sn\", \"4b\", 0.5, 0.5, 0.5]]}", "Neighbours: Ti has 4 Pt at 2.68 Å and 6 Sn at 3.09 Å. Pt has 4 Ti at 2.68 Å and 4 Sn at 2.68 Å. Sn has 4 Pt at 2.68 Å and 6 Ti at 3.09 Å.", "PET-MAD | r²SCAN | F-43m | 19.76 | −0.930 | −241", "PET-OMATPES | r²SCAN | F-43m | 19.79 | −0.939 | −257", "PET-OMat | PBE | F-43m | 20.16 | −0.843 | −193", "MACE-MPA-0 | PBE | F-43m | 20.14 | −0.841 | −186", "Each potential's energies are on its own scale. It relaxed the elements too, and the listed phases that were likeliest to compete: 16 compounds of other formulas. In PET-MAD the energy above these competing phases is −241 meV per atom, which is the height above the mixture.", "In PET-MAD, the lowest mixture is 48% TiPt (structure by analogy, space group Cmcm), 29% PtSn₂ (from the Materials Project, space group Fm-3m) and 24% Ti₂Sn₃ (from the Materials Project, space group Cmce), by atoms. In PET-OMATPES, it is 43% TiPt (from the Materials Project, space group Pmma), 35% PtSn₂ (from the Materials Project, space group Fm-3m) and 22% Ti₆Sn₅ (from the Materials Project, space group P6_3/mmc), by atoms. In PET-OMat, it is 48% TiPt (structure by analogy, space group P2_1/m), 29% PtSn₂ (from the Materials Project, space group Fm-3m) and 24% Ti₂Sn₃ (from the Materials Project, space group Cmce), by atoms. In MACE-MPA-0, it is 50% TiPt (from the Materials Project, space group Pmma), 25% PtSn₂ (from the Materials Project, space group Fm-3m) and 25% TiSn₂ (from Alexandria, space group Fddd), by atoms.", "Relaxing the crystal took 2 steps in PET-MAD, 2 steps in PET-OMATPES (from PET-MAD's result), 3 steps in PET-OMat and 3 steps in MACE-MPA-0."]}, "run_times": {"this_calculation": ["The learned potentials MACE-MPA-0, PET-MAD, PET-OMat and PET-OMATPES, relaxation in each, 22 runs: from 18 s (2 atoms) to 49 s (4 atoms) on 4 vCPUs (AMD EPYC), summing to 12 min."]}}